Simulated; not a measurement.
{"formula": "CoMn2S4", "space_group": "Fd-3m", "property": "magnetic moments under pressure", "method": {"name": "r²SCAN, from cells of slightly less and more volume with the shape and atoms relaxed, at 0 K", "program": "dft", "known_error": "In our tests of r²SCAN on three strongly magnetic metals, the net moment's fall with pressure was within 12% of the measured one in two of them, but three times too small in YFe₂, and in 29 crystals whose d ln m/d ln V was 1 or more, another meta-GGA found no magnetic order in half, and typically differed by a factor of two in the rest."}, "notes": ["The remaining notes are on the crystal's structure and ground state.", "Without a U, r²SCAN can turn an insulating sulfide or selenide with moments into a metal, as r²SCAN did GaV₄S₈ in our tests, though most such metals had no gap in HSE06 either.", "r²SCAN can give a metal moments that are too large, or that the real one lacks, and can choose the wrong order."], "caution": "The crystal's structure or ground state is in some doubt; see the notes after the results.", "structure": {"origin_choice": 2, "cell": {"a": 9.902}, "sites": [["Co", "8a", 0.125, 0.125, 0.125], ["Mn", "16d", 0.5, 0.5, 0.5], ["S", "32e", 0.2545, 0.2545, 0.2545]], "relaxed_in": "r²SCAN", "starting_structure": "a calculated one, made by putting other elements into a structure from the Materials Project or the Crystallography Open Database and relaxing it with the learned potential PET-OMat"}, "values": {"log_moment_slope_with_log_volume": 0.72, "hydrostatic_bulk_modulus_GPa": 75.3}, "ground_state": {"method": "r²SCAN", "program": "dft", "energy_above_hull_meV_per_atom": 4, "magnetic_order": "ferrimagnetic"}, "notes_on_the_results": {"notes": ["With 2% less and more volume (steps of 0.02 in ln V), and the shape and atoms relaxed, in the same magnetic order, the pressure changes by +1.55 and −1.46 GPa, which is a bulk modulus of 75.3 GPa.", "The integral of the spin density's size, which is 1.56 μB per atom, changes by −1.48% when squeezed and by +1.38% when stretched, so d ln m/d ln V is 0.72. The net moment doesn't change.", "The remaining notes are on the crystal's structure and ground state.", "Learned potentials relaxed some other structures of this formula and put them higher, and DFT didn't calculate them, so one may still be lower."]}, "run_times": {"this_property": ["r²SCAN relaxation in a fixed cell, 3 runs (14 atoms, 7×7×7 k-mesh, spin-polarised, 3 steps): 14 to 16 s each on 16 vCPUs (AMD EPYC), summing to 45 s."]}}